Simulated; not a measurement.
{"formula": "PdCrO2", "space_group": "R-3m", "property": "the elastic constants, and the bulk, shear and Young's moduli", "method": {"name": "small strains, starting from the crystal as relaxed in vdW-DF-cx", "program": "VASP 6.6.1", "run_in": "vdW-DF-cx", "as_run": ["VASP strained the relaxed crystal, in vdW-DF-cx."], "by_quantity": ["bulk modulus: vdW-DF-cx, Hill's mean"], "in_general": "The cell is strained slightly along each independent direction, its atoms are relaxed, and the elastic constants are read from the stresses, in the ground state's own method and magnetic order. The moduli are Hill's means for a dense polycrystal at 0 K. They say how a perfect crystal gives at first, and nothing of when it yields or breaks. Our DFT code, VASP or ABINIT gives the forces and stresses, and our own scripts fit the constants to them. Outside our DFT code they also relax the atoms, and they correct VASP's stress for its cutoff.", "caveats": ["The ground state's runs didn't search the filling of the open d or f shell, so a state of lower energy, perhaps with a gap, may have been missed."]}, "notes": ["VASP strained the relaxed crystal, in vdW-DF-cx."], "values": {"bulk_modulus_in_GPa": 181, "shear_modulus_in_GPa": 63, "Young's_modulus_in_GPa": 170}, "structure": {"cell": {"a": 2.869, "c": 18.302}, "sites": [["Pd", "3a", 0, 0, 0], ["Cr", "3b", 0, 0, 0.5], ["O", "6c", 0, 0, 0.1097]], "relaxed_in": "vdW-DF-cx", "starting_structure": "a calculated one from the Materials Project"}, "notes_on_the_results": {"notes": ["Elastic constants in GPa (atoms relaxed under strains of about 2%, x along a and y in the plane of a and b, averaged over magnetic domains): C₁₁ = 219, C₁₂ = 104, C₁₃ = 154, C₃₃ = 539, C₄₄ = 48.3, C₁₄ = −7.5.", "A polycrystal, by Hill's mean: bulk modulus 181 GPa, shear modulus 63.1 GPa, Young's modulus 170 GPa, Poisson's ratio 0.34."]}, "run_times": {"this_calculation": ["The learned potential PET-OMat, finite-difference Hessian to precondition DFT's relaxation, 9 runs (16 atoms): 12 to 14 s each on 4 vCPUs (AMD EPYC), summing to 2.0 min.", "VASP, vdW-DF-cx relaxation in a fixed cell for the elastic constants, 9 runs (16 atoms, 1,100 k-points, spin-polarised): from 54 min (2 steps) to 5.0 h (5 steps) on 32 vCPUs, summing to 23 h.", "Together these used 739 vCPU-hours."]}}